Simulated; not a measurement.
{"material": "amorphous Si₈₇Mg₁₃ oxide", "nominal_atomic_percent": {"Mg": 4.53, "O": 65.16, "Si": 30.31}, "how_its_cells_were_made": "The learned potential PET-MAD-S 1.6 cooled 6 melts of about 100 atoms (starting temperature 4300 to 4500 K) at 94 to 99 K/ps, with its pressure corrected to DFT's, to 45% of their starting temperature, and then to 300 K in a few ps. VASP, in r²SCAN+rVV10 without spin, then relaxed each glass's atoms and volume at 0 K. Springs kept the hot anions from pairing. So fast a quench leaves more disorder than a real glass has, and the composition may really crystallise or unmix.", "cell": "Number 5 of 6. One cell's values scatter about the glass's.", "atoms_in_the_cell": {"Mg": 5, "O": 65, "Si": 30}, "structure": {"method": "A learned potential's quench, last relaxed in r²SCAN+rVV10 by our DFT code.", "cubic_cell_side_angstrom": 11.256, "positions_angstrom": {"Mg": [[10.99, 0.61, 8.72], [2.75, 5.38, 10.06], [5.65, 1.18, 4.31], [2.26, 2.68, 1.72], [0.43, 4.42, 11.14]], "O": [[6.91, 10.61, 9.0], [0.43, 3.32, 1.55], [5.2, 10.8, 7.06], [0.65, 2.1, 9.59], [8.28, 9.78, 5.35], [3.61, 7.12, 2.12], [5.0, 8.72, 5.48], [7.28, 7.42, 5.93], [10.32, 6.94, 2.19], [2.28, 1.11, 0.15], [4.01, 0.04, 4.84], [7.87, 9.5, 2.69], [4.21, 5.7, 0.32], [3.27, 2.07, 8.89], [5.68, 3.02, 9.21], [9.6, 7.68, 4.61], [7.64, 10.46, 0.21], [0.7, 10.96, 7.4], [10.27, 1.07, 1.48], [1.0, 10.73, 1.91], [3.68, 4.7, 8.23], [7.48, 1.55, 10.3], [9.45, 11.18, 9.55], [7.35, 0.53, 3.97], [9.47, 8.14, 7.16], [2.48, 8.11, 10.15], [9.44, 3.08, 3.02], [2.86, 9.66, 6.62], [10.64, 2.02, 7.03], [4.78, 2.72, 3.83], [5.64, 5.1, 3.32], [2.13, 1.74, 5.87], [11.22, 7.78, 11.12], [8.54, 7.94, 0.51], [4.86, 3.29, 6.78], [3.19, 10.0, 0.59], [3.18, 4.44, 2.54], [2.44, 1.46, 3.15], [0.91, 5.2, 9.36], [7.4, 4.71, 1.24], [8.1, 6.01, 3.37], [1.18, 3.9, 7.02], [4.32, 10.01, 9.41], [5.13, 6.22, 6.68], [4.94, 8.22, 11.17], [0.33, 8.4, 8.66], [9.93, 10.88, 3.61], [3.66, 4.84, 5.12], [10.02, 4.34, 8.0], [2.5, 3.54, 10.93], [1.64, 5.77, 0.7], [0.19, 6.32, 7.07], [9.01, 3.53, 5.64], [1.44, 10.78, 4.78], [9.43, 3.21, 0.39], [5.81, 8.41, 7.95], [8.07, 2.58, 7.92], [0.16, 2.91, 4.74], [9.68, 5.66, 11.25], [9.99, 9.8, 1.24], [0.55, 8.67, 6.04], [6.27, 6.99, 1.71], [7.79, 4.22, 9.96], [0.97, 10.2, 10.53], [10.44, 5.23, 4.18]], "Si": [[10.05, 3.68, 4.38], [7.98, 11.25, 10.06], [4.35, 3.12, 8.34], [7.28, 2.81, 9.34], [10.66, 10.93, 2.16], [9.63, 6.48, 3.57], [1.31, 10.08, 6.26], [11.07, 7.87, 7.23], [8.42, 9.44, 1.16], [4.34, 4.21, 3.75], [5.8, 7.69, 6.49], [8.65, 8.28, 5.77], [4.3, 4.85, 6.61], [2.46, 0.77, 4.55], [4.24, 10.09, 5.96], [6.86, 5.66, 2.44], [8.52, 4.49, 0.1], [1.82, 10.85, 0.53], [8.32, 10.55, 3.9], [5.6, 9.97, 8.41], [3.72, 9.11, 10.6], [9.96, 7.16, 0.63], [4.85, 7.09, 1.03], [2.14, 2.19, 10.11], [0.29, 4.94, 7.92], [2.96, 5.73, 1.53], [9.39, 3.11, 7.16], [0.89, 8.61, 10.12], [0.77, 2.55, 6.2], [10.24, 2.65, 1.68]]}}, "density": {"method": "The volume that VASP's r²SCAN+rVV10 gave after the learned potential's quench.", "known_error": "It was 4% from the measured density (root mean square) in 45 oxide glasses and dense films.", "g_per_cm3": 2.33}, "thermal_conductivity": {"method": "Calculated by the harmonic theory of Allen and Feldman, in r²SCAN+rVV10 without spin, by our plane-wave PAW DFT code. That relaxed the cell's atoms again at its volume, to 0.003 eV/Å, and found its force constants by perturbation theory, at 500 eV and Γ. They were interpolated to 4×4×4 wavevectors, with the long-ranged forces of the Born charges. A mode's diffusivity sums its couplings to the others by the heat flux, and we gave that sum's delta function a Gaussian's standard deviation of 1.5 meV, which is four spacings of the lower half of the modes. The modes have Bose–Einstein statistics, and the structure is frozen at every temperature. Anharmonicity, the long free paths of sound waves, any electrons' heat and a film's interfaces are left out.", "known_error": "It usually reads low, and it failed its check on films. For about 55 bulk oxide glasses at room temperature, it gave a median 0.8 of the measured value, and 0.65 to 1.1 for eight in ten. About a quarter of those were measured as diffusivities, which we multiplied by our own heat capacities. For 19 oxide and nitride films the median was 0.8 too, but that range was 0.5 to 1.6, and it predicted the changes between one laboratory's films no better than assuming none. In–Zn and In–Ga–Zn oxides read 0.45 to 0.75, and no oxide of Hf or Zr could be checked. Other temperatures are nearly unchecked, and the cold values can be much lower still, as Si₃N₄'s was at 100 K.", "cautions": ["Some of these results are doubtful; see the notes after them."], "at_300_k_w_per_m_k": 0.899, "along_x_y_and_z_at_300_k_w_per_m_k": [0.858, 0.944, 0.894], "by_temperature_w_per_m_k": {"100 K": 0.446, "150 K": 0.621, "200 K": 0.743, "250 K": 0.832, "300 K": 0.899, "400 K": 0.991, "500 K": 1.05, "600 K": 1.09}, "notes_on_the_results": {"cautions": ["In this cell, some interpolated modes away from Γ are imaginary, and are left out."]}}, "dielectric_response": {"method": "Perturbation theory in r²SCAN+rVV10 by our DFT code, on a shifted 2×2×2 mesh, with the ions' part from the harmonic modes at Γ. One soft mode can dominate that part in a cell.", "known_error": "These weren't themselves checked against measurements. In 356 oxide cells both constants were a median 2% above those of a method in VASP, whose static constant erred by about 25% against measured oxides. That one was 1.6 to 1.8 times too high for five of nine films with much La or Zr, and only 0.4 to 0.6 of the four highest measured constants, those of Nb₂O₅, SrTa₂O₆, LaLuO₃ and a bismuth borate.", "electronic_dielectric_constant": 2.23, "static_dielectric_constant": 4.57, "mean_born_charges_e": {"Mg": 2.03, "O": -1.6, "Si": 3.13}}, "run_times": ["r²SCAN+rVV10 relaxation, perturbation theory with a field and Allen–Feldman sums in our DFT code (100 atoms): 389 s on 16 vCPUs (AMD EPYC)."]}